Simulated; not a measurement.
{"formula": "La2Ir4InGe3", "space_group": "P-4m2", "property": "relaxed structure and formation energy", "method": {"name": "r²SCAN", "program": "our DFT code", "known_error": "On alloys and other crystals with few anions or none in our tests, it missed measured formation enthalpies by 0.05 eV per atom and volumes by 1.5% on average. Its competing phases and elements may have used any of our builds. Put on one zero, their energies agreed within 0.13 meV per atom in nine of ten, but about one magnetic run in fifty ended in another state."}, "notes": ["A learned potential took the relaxation's first steps, and DFT finished it. No distortion of lower symmetry was looked for, except any that an order of spins or orbitals brings, so the crystal may be unstable against one.", "The values with spin–orbit coupling rest on a further run, with no atom moved. All the others leave it out. In our tests on six compounds, our DFT code and VASP differed by 0.01 eV per atom on average in the coupling's effect on the formation energy.", "The hull is built from a list of measured and predicted phases of these elements, in the same method. Most of those were relaxed by a learned potential and then loosely by DFT, which in a few left the potential's cell as it was.", "In our tests the cohesive energies of 22 transition metals missed by 0.4 eV per atom on average, and a compound carries its elements' errors in proportion.", "The states at the Fermi level are averaged over about 0.1 eV.", "A label such as Ir1 counts that element's sites, in the structure's order.", "The formation energy is relative to double hcp La, fcc Ir, tetragonal In and diamond Ge.", "Our list of phases has no other structure of this formula, so none was compared."], "structure": {"cell": {"a": 4.274, "c": 10.617}, "sites": [["La", "2g", 0, 0.5, 0.2467], ["Ir", "1a", 0, 0, 0], ["Ir", "1b", 0.5, 0.5, 0], ["Ir", "2g", 0, 0.5, 0.6461], ["In", "1c", 0.5, 0.5, 0.5], ["Ge", "1d", 0, 0, 0.5], ["Ge", "2g", 0, 0.5, 0.8763]], "relaxed_in": "r²SCAN", "before_relaxation": {"source": "a calculated one from the Alexandria database", "space_group": "P-4m2", "cell": {"a": 4.295, "c": 10.722}, "sites": [["La", "2g", 0, 0.5, 0.2461], ["Ir", "1a", 0, 0, 0], ["Ir", "1b", 0.5, 0.5, 0], ["Ir", "2g", 0, 0.5, 0.6465], ["In", "1c", 0.5, 0.5, 0.5], ["Ge", "1d", 0, 0, 0.5], ["Ge", "2g", 0, 0.5, 0.8757]]}}, "values": {"formation_energy_eV_per_atom": -0.784, "energy_above_hull_meV_per_atom": 27, "cohesive_energy_eV_per_atom": 5.82, "band_gap_eV": 0.0, "states_at_fermi_level_per_eV_per_atom": 0.61, "unenhanced_sommerfeld_coefficient_mJ_per_K2_per_mol_of_atoms": 1.43, "density_g_per_cm3": 11.81, "volume_Å3_per_atom": 19.39, "magnetic_order": "none", "formation_energy_with_spin_orbit_eV_per_atom": -0.773, "band_gap_with_spin_orbit_eV": 0.0, "states_at_fermi_level_with_spin_orbit_per_eV_per_atom": 0.53, "dimensions_of_bonding": 3, "is_polar": false, "nearest_neighbours_Å": {"Ir–Ge": 2.44, "Ir–In": 2.64, "La–Ir": 3.23}, "neighbours": {"La": "8 Ir (4 at 3.23 and 4 at 3.38 Å), 6 Ge (4 at 3.29 and 2 at 3.44 Å) and 2 In at 3.44 Å [1 more Ge at 3.93 Å]", "Ir1 and Ir2": "4 Ge at 2.51 Å, 4 Ir at 3.02 Å and 4 La at 3.38 Å", "Ir3": "3 Ge (1 at 2.44 and 2 at 2.64 Å), 2 In at 2.64 Å and 4 La at 3.23 Å", "In": "4 Ir at 2.64 Å, 4 Ge at 3.02 Å and 4 La at 3.44 Å [distorted cuboctahedron]", "Ge1": "4 Ir at 2.64 Å, 4 In at 3.02 Å and 4 La at 3.44 Å [distorted cuboctahedron]", "Ge2": "5 Ir (1 at 2.44 and 4 at 2.51 Å) and 4 La at 3.29 Å [1 more La at 3.93 Å]"}, "lowest_mixture_of_other_formulas": [{"formula": "LaIr2Ge2", "space_group": "P4/nmm", "share_of_atoms": 0.571, "formation_energy_eV_per_atom": -0.869, "structure_is_from": "the Materials Project"}, {"formula": "LaIr2Ge", "space_group": "I4_1/amd", "share_of_atoms": 0.286, "formation_energy_eV_per_atom": -0.871, "structure_is_by_analogy": true}, {"formula": "LaIrIn5", "space_group": "P4/mmm", "share_of_atoms": 0.1, "formation_energy_eV_per_atom": -0.533, "structure_is_from": "the Materials Project"}, {"formula": "IrIn2", "space_group": "Fm-3m", "share_of_atoms": 0.043, "formation_energy_eV_per_atom": -0.282, "structure_is_from": "Alexandria"}], "energy_above_that_mixture_meV_per_atom": 27}, "notes_on_the_results": {"notes": ["No lower state came from starting with parallel or opposed spins."]}, "run_times": {"relaxation_and_ground_state": ["The learned potential PET-MAD, first guess at the structure, which DFT may not use (10 atoms): 11 s on 4 vCPUs (AMD EPYC).", "Our DFT code, r²SCAN single point, 8 runs (10 atoms): from 14 s (196 k-points, light settings) to 28 s (192 k-points, spin-polarised, light settings) on 4 vCPUs (AMD EPYC), summing to 2.9 min.", "Our DFT code, r²SCAN single point, 4 runs (20 atoms, spin-polarised, light settings): from 19 s (98 k-points) to 26 s (96 k-points) on 16 vCPUs (AMD EPYC), summing to 91 s.", "Our DFT code, r²SCAN relaxation (10 atoms, 196 k-points, 5 steps): 33 s on 4 vCPUs (AMD EPYC).", "Our DFT code, r²SCAN single point with band energies (10 atoms, 256 k-points, bands at 115 k-points): 12 s on 16 vCPUs (AMD EPYC).", "Our DFT code, r²SCAN single point with density of states (10 atoms, 147 k-points, 1,176-point k-mesh for the density of states): 14 s on 16 vCPUs (AMD EPYC).", "Our DFT code, r²SCAN+SOC single point with density of states (10 atoms, 147 k-points, 1,176-point k-mesh for the density of states): 42 s on 16 vCPUs (AMD EPYC).", "Together these used 57 vCPU-minutes."]}}